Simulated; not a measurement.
{"fragment": "SiF3", "formula": "SiF3", "face": "Rh(111)", "about": "Part of a network of reactions for the thermal atomic layer deposition of Rh on itself. The slab was cut from the crystal at rev-vdW-DF2's lattice (a = 3.811 Å), and is 6.6 Å thick, with its lowest 50% of atoms held. In rev-vdW-DF2's tests of this slab with Cl, CO and an adatom, a finer k-mesh than the energies' moved an energy of adsorption by up to 0.01 eV (0.6%), a wider cell (where the site was the same) by 0.04 eV (2.1%), and more held layers by 0.06 eV (3.0%), where the percentages are of those energies' mean size. The clean slab has no moment in rev-vdW-DF2, but r²SCAN+rVV10 has a magnetic state that is 3 meV an atom lower, which isn't used.", "method": "Plane-wave PAW DFT. rev-vdW-DF2 made the structures and vibrations, from starts that learned potentials proposed, and r²SCAN+rVV10, optB88-vdW and RPBE are single points on those structures. optB88-vdW is close kin to rev-vdW-DF2, so their agreement shows little, and RPBE has no dispersion, so it binds large fragments too weakly. A star marks what is adsorbed. Each fragment is alone in its cell on a clean face, where a film that grows is crowded and rough. Energies are electronic, with no zero-point energy unless they say so. The slab is Rh64, with its lowest 32 atoms held, in a cell of 1.01 nm² by 22.5 Å, with a dipole correction. Its k-mesh is 2×2 shifted for structures and 3×3 shifted for energies, which are extrapolated from a Gaussian smearing of 0.2 eV. Each energy had a search for lower electronic states. rev-vdW-DF2's also tested for a magnet, and the other methods have spin only where it found one. Free molecules and solids were relaxed in rev-vdW-DF2 too, in cells and meshes of their own, and each method has one cutoff for them and the slab. Atoms count as bonded within 1.22 times the sum of their covalent radii plus 0.1 Å, and hollows of different stacking aren't told apart. Wavenumbers are with the slab held still, so by the reduced mass the stretch of a bond to one of its atoms is too low, by up to about half where that atom is much the lighter.", "search": "The learned potential PET-MAD relaxed 112 starts, which were made by docking it at random sites. It then tried 64 changes to the lowest. Another learned potential relaxed 144 more starts. DFT relaxed 5 of the proposed structures.", "known_errors": ["Against 9 binding energies of H, O and small molecules on Ru, Rh and Ir, derived from measurements, the mean absolute error was 0.33 eV (29% of the mean size) in rev-vdW-DF2, 0.49 (43%) in r²SCAN+rVV10, 0.33 (29%) in optB88-vdW and 0.29 (25%) in RPBE. In rev-vdW-DF2, all of them were too strong. RPBE's error is mostly that of NH₃ and two alkanes, which it binds too weakly or not at all. In rev-vdW-DF2, 7 differences between them of over 0.2 eV (0.61 on average) were 25% off, and 100% had the right sign. So rev-vdW-DF2 missed our pass mark (0.2 eV and 25%, with differences under 50% off and 85% right in sign). Trends between faces are barely tested. No measured case had a halogen, a precursor or a large ligand, or was on Mo or a compound.", "A random 75 early fragments were searched again, about three times as hard and from another seed. In rev-vdW-DF2 that found a state over 0.1 eV lower (3% of a mean formation energy) in 6 of them, by at most 0.8 eV. The larger ones among them had had about 50 to 65 starts on PET-MAD, where later ones have 112."], "formation_energy_eV": {"reaction": "3 HF(g) + SiH4(g) → SiF3* + 3.5 H2(g)", "rev-vdW-DF2": -4.96, "r²SCAN+rVV10": -5.43, "optB88-vdW": -5.16, "RPBE": -4.07, "range": "1.36 eV, 28% of their mean size (0.47 eV without RPBE)", "signs": "agree"}, "in_rev-vdW-DF2": {"bonded": "Si to 1 Rh", "bonds_to_the_slab_Å": {"Si2–Rh(s)": [2.29]}, "own_bonds_Å": {"F1–Si2": 1.61, "Si2–F3": 1.61, "Si2–F4": 1.61}, "bader_charge_e": 0.15, "bader_charges_e": {"F1": -0.85, "Si2": 2.71, "F3": -0.85, "F4": -0.85}, "work_function_eV": {"clean": 5.43, "with_it": 6.12}, "d_band_centre_of_the_bonded_atoms_when_clean_eV": -1.77, "largest_move_of_a_slab_atom_Å": 0.06, "wavenumbers_cm-1": "20 21 23 145 146 178 292 293 428 764 850 854", "structure_Å": "F1 0.00 0.00 3.04; Si2 -0.67 1.29 2.35; F3 0.11 2.54 3.00; F4 -2.15 1.37 2.98; Rh(s) -0.61 1.25 0.06"}, "run_times": ["a search for a fragment's poses with the learned potential PET-MAD (68 atoms): 342 s on 16 vCPUs (AMD EPYC).", "relaxations with a learned potential, and not DFT (68 atoms): 13 s on one shared H100.", "rev-vdW-DF2 relaxation of a slab, 6 runs (64 to 68 atoms): 27 to 144 s each on 16 vCPUs (AMD EPYC).", "rev-vdW-DF2 single point on a slab, with a search for lower electronic states, 3 runs (64 to 68 atoms): 21 to 312 s each on 16 vCPUs (AMD EPYC).", "r²SCAN+rVV10 single point on a slab, with a search for lower electronic states, 2 runs (64 to 68 atoms): 103 to 199 s each on 16 vCPUs (AMD EPYC, Intel Xeon).", "optB88-vdW single point on a slab, with a search for lower electronic states, 2 runs (64 to 68 atoms): 43 to 56 s each on 16 vCPUs (AMD EPYC, Intel Xeon).", "RPBE single point on a slab, with a search for lower electronic states, 2 runs (64 to 68 atoms): 26 to 48 s each on 16 vCPUs (AMD EPYC, Intel Xeon).", "rev-vdW-DF2 force constants of an adsorbate by finite differences in the DFT code (68 atoms): 418 s on 16 vCPUs (Intel Xeon)."]}